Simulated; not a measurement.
{"formula": "C22H30NiS4", "space_group": "P-1", "property": "electric field gradients and quadrupole couplings", "method": {"name": "r²SCAN+rVV10", "program": "our DFT code", "known_error": "In our tests on 74 crystals, 83 quadrupole couplings of various elements lay typically 10% from the measured ones, and within 25% four times in five, though small ones can be far off."}, "notes": ["The gradients are for atoms at rest. Vzz is the tensor's principal value of largest size. A coupling is the size of eQVzz/h, for the isotope's tabulated quadrupole moment Q (Stone, IAEA, INDC(NDS)-0833, 2021). A site's number counts its element's sites in the structure's order.", "The gradient at Ni is less sure than the known error says. In our repeats of gradients over 0.3 × 10²¹ V/m² that passed our other checks, our DFT code's and VASP's sizes differed by over a quarter at 17 of 48 sites of Ni and 12 of 44 of Ir, against 4% of all others.", "Our tests had no ²H. Where water or a CH₃, NH₃ or NH₄ group turns, a measured coupling is an average, and can be far smaller."], "caution": "Some of these results are doubtful; see the notes after them.", "values": {"sites": {"Ni": {"Vzz_1e21_V_per_m2": -16.5, "asymmetry": 0.28, "isotope": "61Ni", "quadrupole_coupling_size_MHz": 64.8, "highest_NQR_line_MHz": 32.8}, "C1": {"Vzz_1e21_V_per_m2": 1.94, "asymmetry": 0.61}, "C2": {"Vzz_1e21_V_per_m2": 2.94, "asymmetry": 0.11}, "C3": {"Vzz_1e21_V_per_m2": 0.9, "asymmetry": 0.25}, "C4": {"Vzz_1e21_V_per_m2": 2.6, "asymmetry": 0.2}, "C5": {"Vzz_1e21_V_per_m2": 3.05, "asymmetry": 0.1}, "C6": {"Vzz_1e21_V_per_m2": 1.04, "asymmetry": 0.21}, "C7": {"Vzz_1e21_V_per_m2": 2.7, "asymmetry": 0.28}, "C8": {"Vzz_1e21_V_per_m2": 2.45, "asymmetry": 0.72}, "C9": {"Vzz_1e21_V_per_m2": 2.84, "asymmetry": 0.2}, "C10": {"Vzz_1e21_V_per_m2": 3.06, "asymmetry": 0.15}, "C11": {"Vzz_1e21_V_per_m2": 2.85, "asymmetry": 0.12}, "H1": {"Vzz_1e21_V_per_m2": 2.64, "asymmetry": 0.02, "isotope": "2H", "quadrupole_coupling_size_MHz": 0.183, "highest_NQR_line_MHz": 0.138}, "H2": {"Vzz_1e21_V_per_m2": 2.8, "asymmetry": 0.04, "isotope": "2H", "quadrupole_coupling_size_MHz": 0.193, "highest_NQR_line_MHz": 0.147}, "H3": {"Vzz_1e21_V_per_m2": 2.86, "asymmetry": 0.07, "isotope": "2H", "quadrupole_coupling_size_MHz": 0.198, "highest_NQR_line_MHz": 0.152}, "H4": {"Vzz_1e21_V_per_m2": 2.8, "asymmetry": 0.06, "isotope": "2H", "quadrupole_coupling_size_MHz": 0.194, "highest_NQR_line_MHz": 0.148}, "H5": {"Vzz_1e21_V_per_m2": 2.69, "asymmetry": 0.03, "isotope": "2H", "quadrupole_coupling_size_MHz": 0.186, "highest_NQR_line_MHz": 0.141}, "H6": {"Vzz_1e21_V_per_m2": 2.75, "asymmetry": 0.03, "isotope": "2H", "quadrupole_coupling_size_MHz": 0.19, "highest_NQR_line_MHz": 0.144}, "H7": {"Vzz_1e21_V_per_m2": 2.76, "asymmetry": 0.03, "isotope": "2H", "quadrupole_coupling_size_MHz": 0.191, "highest_NQR_line_MHz": 0.145}, "H8": {"Vzz_1e21_V_per_m2": 2.76, "asymmetry": 0.04, "isotope": "2H", "quadrupole_coupling_size_MHz": 0.191, "highest_NQR_line_MHz": 0.145}, "H9": {"Vzz_1e21_V_per_m2": 2.9, "asymmetry": 0.06, "isotope": "2H", "quadrupole_coupling_size_MHz": 0.2, "highest_NQR_line_MHz": 0.153}, "H10": {"Vzz_1e21_V_per_m2": 2.71, "asymmetry": 0.03, "isotope": "2H", "quadrupole_coupling_size_MHz": 0.187, "highest_NQR_line_MHz": 0.142}, "H11": {"Vzz_1e21_V_per_m2": 2.66, "asymmetry": 0.04, "isotope": "2H", "quadrupole_coupling_size_MHz": 0.184, "highest_NQR_line_MHz": 0.14}, "H12": {"Vzz_1e21_V_per_m2": 2.79, "asymmetry": 0.08, "isotope": "2H", "quadrupole_coupling_size_MHz": 0.193, "highest_NQR_line_MHz": 0.148}, "H13": {"Vzz_1e21_V_per_m2": 2.7, "asymmetry": 0.03, "isotope": "2H", "quadrupole_coupling_size_MHz": 0.186, "highest_NQR_line_MHz": 0.141}, "H14": {"Vzz_1e21_V_per_m2": 2.7, "asymmetry": 0.03, "isotope": "2H", "quadrupole_coupling_size_MHz": 0.187, "highest_NQR_line_MHz": 0.142}, "H15": {"Vzz_1e21_V_per_m2": 2.91, "asymmetry": 0.06, "isotope": "2H", "quadrupole_coupling_size_MHz": 0.201, "highest_NQR_line_MHz": 0.154}, "S1": {"Vzz_1e21_V_per_m2": -19.1, "asymmetry": 0.56, "Vzz_axis": "at 81° to its shortest bond (to C)", "isotope": "33S", "quadrupole_coupling_size_MHz": 32.1, "highest_NQR_line_MHz": 16.9}, "S2": {"Vzz_1e21_V_per_m2": 18.8, "asymmetry": 0.92, "Vzz_axis": "at 14° to its shortest bond (to C)", "isotope": "33S", "quadrupole_coupling_size_MHz": 31.6, "highest_NQR_line_MHz": 17.9}}}, "structure": {"cell": {"a": 7.017, "b": 8.255, "c": 10.366, "alpha": 70.78, "beta": 73.83, "gamma": 90.14}, "sites": [["Ni", "1a", 0, 0, 0], ["C", "2i", 0.0625, 0.4076, 0.8586], ["C", "2i", 0.1382, 0.6423, 0.1552], ["C", "2i", 0.1775, 0.5136, 0.2866], ["C", "2i", 0.2078, 0.8671, 0.4585], ["C", "2i", 0.2449, 0.8162, 0.5902], ["C", "2i", 0.3102, 0.6636, 0.0218], ["C", "2i", 0.3265, 0.9333, 0.1906], ["C", "2i", 0.3552, 0.8661, 0.3366], ["C", "2i", 0.429, 0.7614, 0.6016], ["C", "2i", 0.4245, 0.2415, 0.5193], ["C", "2i", 0.4613, 0.1893, 0.6512], ["H", "2i", 0.0547, 0.5267, 0.8837], ["H", "2i", 0.0547, 0.4965, 0.3833], ["H", "2i", 0.0636, 0.9077, 0.4496], ["H", "2i", 0.1309, 0.8194, 0.6847], ["H", "2i", 0.1779, 0.4332, 0.7564], ["H", "2i", 0.1921, 0.3889, 0.271], ["H", "2i", 0.2882, 0.7625, 0.9284], ["H", "2i", 0.3157, 0.5533, 0.3019], ["H", "2i", 0.28, 0.2825, 0.5122], ["H", "2i", 0.3174, 0.5403, 0.0033], ["H", "2i", 0.3214, 0.0731, 0.1563], ["H", "2i", 0.3468, 0.1889, 0.7465], ["H", "2i", 0.4529, 0.6953, 0.0355], ["H", "2i", 0.4489, 0.906, 0.1116], ["H", "2i", 0.4576, 0.7214, 0.7046], ["S", "2i", 0.09, 0.8518, 0.1826], ["S", "2i", 0.131, 0.24, -0.0011]], "relaxed_in": "r²SCAN+rVV10", "starting_structure": "a measured one from the Crystallography Open Database"}, "ground_state": {"method": "r²SCAN+rVV10", "program": "our DFT code", "energy_above_hull_meV_per_atom": 106, "magnetic_order": "none"}, "notes_on_the_results": {"notes": ["By Löwdin's projections, S1's p orbital along the axis of Vzz holds 1.74 electrons, and the two across it 1.16 each on average; S2's p orbital along the axis of Vzz holds 1.11 electrons, and the two across it 1.73 each on average. These counts move charge from anions to cations, so they compare only between sites with like neighbours, and to about 0.03 electron. In our tests such counts followed large changes of a gradient, but not always those of about 10%.", "Where the asymmetry is near 1, Vzz's sign and axis say little.", "The remaining notes are on the crystal's structure and ground state.", "In our tests on crystals of molecules, so narrow a gap in r²SCAN+rVV10 was typically 40 to 50% narrower than HSE06's."]}, "run_times": {"this_property": ["Our DFT code, r²SCAN+rVV10 single point with electric field gradients (57 atoms, 84 k-points): 23 s on 16 vCPUs (AMD EPYC).", "Our DFT code, r²SCAN+rVV10 single point (57 atoms, 84 k-points): 33 s on 16 vCPUs (AMD EPYC).", "Together these used 15 vCPU-minutes."]}}